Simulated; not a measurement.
{"formula": "La12Co5Sb", "space_group": "Immm", "property": "Bader charges", "method": {"name": "r²SCAN, with Bader's analysis of the density", "program": "our DFT code", "known_error": "In our tests on over 100 crystals, our DFT code's and VASP's mean charges of an element differed by 0.01 e in the median, and by about 0.3 e at most, in perchlorates, where our DFT code's match a calculation with all the electrons."}, "notes": ["Sites are numbered by element in the order of the structure's list, and are given only where an element's atoms differ by 0.05 e or more.", "A Bader charge is not an oxidation state: in a salt it's usually smaller, and in an alloy it also counts how the atoms share the space.", "Our own script averages the atoms' charges, and gives any maximum of the density on a bond between two like atoms of a non-metal or metalloid to those atoms.", "Electrons between the atoms, as in an electride, count as an atom's unless the density has a maximum there.", "The values leave out spin–orbit coupling.", "The remaining notes are on the crystal's structure and ground state.", "r²SCAN puts the magnetic metals Cr, Fe and Co too low in energy beside many of their compounds, so one that has been made can seem unstable, most of all where that element is among its competing phases."], "values": {"mean_charges_e": {"La": 0.76, "Co": -1.47, "Sb": -1.8}, "charges_of_unlike_sites_e": {"La1": 0.62, "La2": 0.81, "La3": 0.87, "Co1": -1.71, "Co2": -1.36, "Co3": -1.47}, "mean_basin_volumes_Å3": {"La": 28.9, "Co": 23.0, "Sb": 45.8}}, "structure": {"cell": {"a": 9.74, "b": 10.04, "c": 10.38}, "sites": [["La", "8l", 0, 0.1849, 0.1873], ["La", "8m", 0.3158, 0, 0.3283], ["La", "8n", 0.3152, 0.1758, 0], ["Co", "2a", 0, 0, 0], ["Co", "4g", 0, 0.3586, 0], ["Co", "4j", 0.5, 0, 0.1327], ["Sb", "2c", 0.5, 0.5, 0]], "relaxed_in": "r²SCAN", "starting_structure": "a calculated one from the Alexandria database"}, "ground_state": {"method": "r²SCAN", "program": "our DFT code", "energy_above_hull_meV_per_atom": 68, "magnetic_order": "none"}, "run_times": {"this_property": ["Our DFT code, r²SCAN single point with Bader charges (18 atoms, 192 k-points): 26 s on 16 vCPUs (AMD EPYC)."]}}